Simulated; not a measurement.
{"formula": "Cu3PO4", "space_group": "P-3m1", "property": "barrier to an ion's migration", "of": {"ion": "Cu", "charge": 1, "mechanism": "vacancy", "path": "the easiest"}, "method": {"name": "r²SCAN in a supercell, on paths from nudged elastic bands in the learned potential PET-MAD", "program": "The DFT code, with UPET 0.3.1 and ASE 3.30 for the paths", "known_error": "For vacancies of singly charged cations in eleven crystals in our tests, plain r²SCAN missed measured barriers by 0.1 eV on average, and at worst by 0.3 eV."}, "notes": ["The barrier is the least energy, above the lowest form of one isolated vacancy, at which the hops that were found join into an endless path. The energy to make the vacancy, its binding to other defects, and zero-point motion are left out.", "The supercell has 48 atoms and repeats every 8.2 Å, with the crystal's lattice held. The vacancy is made by removing Cu⁺, against a uniform background charge, so no polaron goes with it.", "The potential's own figures, the hops' lengths and the size corrections come from structures that the learned potential PET-MAD relaxed and DFT didn't. The potential was trained on r²SCAN, and has no notion of charge.", "Each energy has its own size correction, for the strain between the defect and its periodic copies, which the potential finds in a cell of 192 atoms.", "The search follows a limited number of forms and hops, and can miss a lower path.", "Fixed settings of the search for hops, unless a run says otherwise: BFGS relaxes the defect's forms to 0.015 eV/Å or for 150 steps, whichever comes first. Each hop is first relaxed halfway along, in up to 5 of the roomiest ways past the atoms in between. Only hops that may bear on a barrier, and a few more, get a band, by one of those ways. Another way gets one only if its middle lies below that band's top, so a lower way can be missed. A band starts with 5 to 9 images between its ends, and has springs of 1 eV/Å² and the improved tangent. FIRE moves it to 0.3 eV/Å or for 25 steps, and then, with its top image climbing and looser limits for the others, to 0.04 eV/Å or for 80 steps. A band that passes a resting place is split there. A top image that hasn't settled is then moved on its own, by BFGS. A hop is given up if its ends relax to other places, if over 0.12 eV/Å is left on its top image, or if an atom jumps over 2.2 Å between images. In a larger cell BFGS relaxes each form and saddle to 0.01 eV/Å or for 110 steps, with a saddle kept from moving along its unstable mode, or along its band if none is found. It counts as lost there if its fastest atom's distance to one of its 4 nearest neighbours changes by over 0.3 Å. Any band still running 120 minutes into the search is stopped, and so is any relaxation at 180 minutes.", "Fixed settings of the denser bands in PET-MAD: up to 12 hops that still have no saddle, and may decide the easiest path or the barrier that was asked for, get such bands from two starts, and keep the lower. Those have 7 to 35 images between their ends, whatever number the run has set, and springs of 5 eV/Å². FIRE moves them whole for up to 250 steps, and only then do their top images climb, by BFGS. They are given up 220 minutes into the search, and in this potential the search's other two limits on time are 180 minutes longer than usual.", "Fixed settings of DFT's correction of a hop: it takes up to 10 quasi-Newton steps, which start from the potential's force constants and move no atom over 0.2 Å. They end once the next is predicted to change the energy by under 0.02 eV, or 0.06 after the last that is allowed, and that change is added. A saddle whose first forces reach 0.15 eV/Å (rms) is also tested by a step off it, if any step is left.", "The remaining notes are on the crystal's structure and ground state.", "r²SCAN binds monovalent Cu in oxides too weakly against divalent Cu and the metal, by about 0.1 eV for each Cu atom in our test against measurement. So it makes Cu₂O unstable against CuO and Cu, though the real one is stable.", "r²SCAN puts Cu's and Ag's filled d levels too high, so such a compound's gap is typically 0.8 to 1.5 eV too narrow, and can close."], "structure": {"cell": {"a": 6.308, "c": 5.272}, "sites": [["Cu", "6i", 0.1332, 0.8668, 0.2343], ["P", "2d", "1/3", "2/3", 0.8076], ["O", "2d", "1/3", "2/3", 0.0991], ["O", "6i", 0.2018, 0.7982, 0.6999]], "relaxed_in": "r²SCAN", "starting_structure": "a calculated one from the Open Quantum Materials Database"}, "values": {"barrier_eV": 0.29, "path_crosses_the_crystal": "along c", "hops_calculated_in_DFT": [{"between": "the split vacancy of 2.87 Å and the plain vacancy", "length_Å": 1.39, "saddle_above_the_lowest_form_eV": 0.15}, {"between": "the plain vacancy and the split vacancy of 3.16 Å", "length_Å": 1.58, "saddle_above_the_lowest_form_eV": 0.29}], "energy_above_the_lowest_form_eV": {"the split vacancy of 2.87 Å": 0.0, "the plain vacancy": 0.15, "the split vacancy of 3.16 Å": 0.22}, "neighbours_of_the_moving_ion": {"at_the_limiting_saddle": "2 O at 1.92 to 1.95 Å, 1 more O at 2.35 Å and 3 Cu at 2.50 to 2.58 Å", "nearest_other_atom_there": "O at 3.09 Å", "nearest_O_there_had_they_not_moved": "1.75 Å", "nearest_O_when_it_is_on_its_lattice_site": "3 at 1.97 to 2.30 Å"}, "size_correction_in_the_barrier_eV": -0.02, "by_the_learned_potential_alone": {"barrier_eV": 0.17, "energies_along_the_limiting_hop_without_size_correction_eV": [0.01, 0.02, 0.04, 0.1, 0.16, 0.19, 0.15], "limiting_hop_bows_by_Å": 0.2}}, "ground_state": {"method": "r²SCAN", "program": "dft", "energy_above_hull_meV_per_atom": 98, "magnetic_order": "none"}, "notes_on_the_results": {"notes": ["As the potential relaxes it, without DFT, the vacancy is split, with one Cu between two empty sites that lie 2.87 Å apart (that Cu has 2 O at 1.96 Å and 4 Cu at 2.44 to 2.59 Å). It is 0.02 eV higher on a single site; and 0.11 eV higher when split, with one Cu between two empty sites that lie 3.16 Å apart (that Cu has 2 O at 1.86 Å and 4 Cu at 2.54 to 2.93 Å).", "On the potential's vacancy and saddle, r²SCAN found forces of 0.15 eV/Å (rms). Relaxing them in r²SCAN moved atoms by up to 0.20 Å. That took 1 step for the vacancy and 1 step for the saddle.", "Of 40 candidate hops, the potential has a finished band for 30. The search dropped 4 of the 40 beforehand, for lying over about 5 eV halfway or for sliding to another resting place. With no correction for the cell's size, it has the limiting hop's top at 0.19 eV. The lowest hops that this calculation left to the potential are one from the plain vacancy to the plain vacancy, of 2.52 Å along a, with its top at 0.23 eV; one from the split vacancy of 2.87 Å to the split vacancy of 2.87 Å, in which 3 atoms move, but not in step, by 3.79, 1.50 and 1.39 Å, at 0.47 eV; one from the plain vacancy to the plain vacancy, of 3.79 Å along a, at 0.49 eV. Those with no finished band include one from the plain vacancy to the split vacancy of 3.16 Å, in which 2 atoms move, by 3.82 and 1.62 Å, whose roughly relaxed middle lies at 0.80 eV.", "Joining hops into one network in all three directions takes 0.75 eV, by a calculation that rests partly on structures which only the potential relaxed.", "In the supercell the potential has 0.19 eV for the saddle that limits its own easiest path, and on the same structures, with no atom moved, a second potential, PET-OMat, has 0.33 eV."]}, "run_times": {"this_property": ["The learned potential PET-MAD, relaxations and nudged elastic bands for a vacancy's hops, then single points of the smaller cell in PET-OMat (47 atoms, at least 30 paths, minima and saddles relaxed again with 191 atoms): 33 min on 16 vCPUs (AMD EPYC).", "The learned potential PET-MAD, finite-difference Hessian to precondition DFT's steps, 5 runs (47 atoms): 55 to 63 s each on 4 vCPUs (AMD EPYC), summing to 5.0 min.", "r²SCAN single point, 2 runs (47 atoms, 2×2×2 k-mesh, charged cell): 27 s to 1.7 min each on 4 vCPUs (Intel Xeon).", "r²SCAN single point, 11 runs (47 atoms, 2×2×2 k-mesh, charged cell): 26 to 66 s each on 4 vCPUs, summing to 6.1 min.", "Together these used 9.7 vCPU-hours."]}}